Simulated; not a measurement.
{"formula": "W2SeS3", "space_group": "P-6m2", "property": "vacancy", "of": {"defect": "Se vacancy", "charge": 0}, "method": {"name": "r²SCAN+rVV10 supercell, relaxed in a fixed cell", "program": "dft", "known_error": "In 25 pure metals the vacancy's energy was 0.3 eV from the measured one on average and up to 1.1 eV off, and five vacancies other than O's in compounds with a gap were 0.2 to 1.1 eV too low; no alloy or metallic compound was checked, and of magnetic compounds only two oxides, whose O vacancies were 0.3 and 0.9 eV too high."}, "notes": ["It is in a supercell of 108 atoms that repeats every 9.6 Å.", "In the compound the chemical potential of Se is at most its element's, and wherever it is lower, the vacancy costs less by as much.", "Only the neutral defect was calculated, though in a crystal with a gap a charged one may cost less.", "The values leave out spin–orbit coupling.", "The remaining notes are on the crystal's structure and ground state.", "With spin–orbit coupling a gap in r²SCAN+rVV10 is usually too narrow, so it needn't be nearer the real one than the gap without."], "caution": "The crystal's structure or ground state is in some doubt; see the notes after the results.", "structure": {"cell": {"a": 3.2, "c": 25.322}, "sites": [["W", "1a", 0, 0, 0], ["W", "1b", 0, 0, 0.5], ["W", "2h", "1/3", "2/3", 0.2457], ["Se", "2h", "1/3", "2/3", 0.4328], ["S", "2g", 0, 0, 0.1844], ["S", "2g", 0, 0, 0.307], ["S", "2h", "1/3", "2/3", 0.0613]], "relaxed_in": "r²SCAN+rVV10", "starting_structure": "a calculated one from the Alexandria database"}, "values": {"formation_energy_with_its_atom_put_in_its_element_eV": 2.5, "the_same_with_no_atom_moved_eV": 2.87, "element_as": "trigonal Se (space group P3_121)", "change_of_net_moment_muB": 0.0}, "ground_state": {"method": "r²SCAN+rVV10", "program": "dft", "energy_above_hull_meV_per_atom": 10, "magnetic_order": "none"}, "notes_on_the_results": {"notes": ["Relaxing moves the nearest atoms: 3 W by 0.06 Å inwards.", "The crystal's gap in r²SCAN+rVV10 is 1.07 eV, and the vacancy leaves no level deep in it, and no free electrons or holes. Its filled levels lie in the valence band or near it, so any electrons that it frees lie that low, which doesn't rule out a deep donor.", "A learned potential (PET-OMat) gave DFT its first guess, and found no other low minimum by pushing the atoms around this vacancy.", "The remaining notes are on the crystal's structure and ground state.", "The crystal's relaxation began in space group P3m1 with 12 atoms in the primitive cell, and ended within 0.03 Å of the higher symmetry of space group P-6m2.", "At its size, the gap in r²SCAN+rVV10 is typically 20 to 40% too narrow, by our tests, and can be under half the real one."]}, "run_times": {"this_property": ["The learned potential PET-OMat, relaxations of a supercell with a vacancy (107 atoms, 1 defect position): 57 s on 16 vCPUs (AMD EPYC).", "r²SCAN+rVV10 relaxation in a fixed cell, 2 runs (4 k-points): 43 s (108 atoms, 4 steps) and 46 s (107 atoms, 6 steps) on 16 vCPUs (AMD EPYC).", "r²SCAN+rVV10 single point, 4 runs (107 atoms): from 27 s (4 k-points) to 83 s (18 k-points) on 16 vCPUs (AMD EPYC), summing to 3.2 min.", "r²SCAN+rVV10 single point (12 atoms, 162 k-points): 12 s on 4 vCPUs (AMD EPYC).", "Together these used 91 vCPU-minutes.", "Its runs, timed or not, include those on the perfect crystal, but not any shared ones behind its element's energy."]}}